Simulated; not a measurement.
{"formula": "Zn6Ga12Sn", "space_group": "R-3m", "property": "electric field gradients and quadrupole couplings", "method": {"name": "r²SCAN", "program": "dft", "known_error": "In our tests on 74 crystals, 83 quadrupole couplings of various elements lay typically 10% from the measured ones, and within 25% four times in five, though small ones can be far off."}, "notes": ["The gradients are for atoms at rest. Vzz is the tensor's principal value of largest size. A coupling is the size of eQVzz/h, for the isotope's tabulated quadrupole moment Q (Stone, IAEA, INDC(NDS)-0833, 2021). A site's number counts its element's sites in the structure's order.", "Spin–orbit coupling is left out, which can move the gradients at and beside Sn. In our tests it moved some heavy elements' by next to nothing, and Bi's in Bi₂Se₃ by over half.", "The remaining notes are on the crystal's structure and ground state.", "r²SCAN puts grey tin, the reference for Sn, about 0.1 eV per atom too far below white tin, the metal (against the real difference in Mehl et al., arXiv:2010.07168). So a metal's formation energy can be about 0.1 eV too high for each Sn atom, as our fit to measured intermetallics also finds, with a wide scatter. That changes its energy above the hull only where elemental Sn is a competing phase."], "caution": "Some of these results are doubtful; see the notes after them.", "values": {"sites": {"Zn": {"Vzz_1e21_V_per_m2": -1.11, "asymmetry": 0.45, "isotope": "67Zn", "quadrupole_coupling_size_MHz": 3.28, "highest_NQR_line_MHz": 0.949}, "Ga1": {"Vzz_1e21_V_per_m2": -3.87, "asymmetry": 0.14, "Vzz_axis": "at 14° to its shortest bond (to Ga)", "isotope": "69Ga", "quadrupole_coupling_size_MHz": 16.0, "highest_NQR_line_MHz": 8.03}, "Ga2": {"Vzz_1e21_V_per_m2": 3.22, "asymmetry": 0.21, "Vzz_axis": "at right angles to c", "isotope": "69Ga", "quadrupole_coupling_size_MHz": 13.3, "highest_NQR_line_MHz": 6.71}, "Sn": {"Vzz_1e21_V_per_m2": null}}}, "structure": {"cell": {"a": 12.301, "c": 7.864}, "sites": [["Zn", "18h", 0.1197, 0.8803, 0.0715], ["Ga", "18f", 0.3812, 0, 0], ["Ga", "18h", 0.095, 0.905, 0.7426], ["Sn", "3b", 0, 0, 0.5]], "relaxed_in": "r²SCAN", "starting_structure": "a calculated one from the Alexandria database"}, "ground_state": {"method": "r²SCAN", "program": "dft", "energy_above_hull_meV_per_atom": 99, "magnetic_order": "none"}, "notes_on_the_results": {"notes": ["In 10²¹ V/m², Vzz comes out as −0.63 (asymmetry 0.00) at Sn. That isn't given as a value, since it changes much with the k-points.", "At Ga1, a coarser mesh of k-points changes the gradient by 6%.", "At Ga2, a coarser mesh of k-points changes the gradient by 9%.", "By Löwdin's projections, Ga1's p orbital along the axis of Vzz holds 0.77 electrons, and the two across it 0.72 each on average; Ga2's p orbital along the axis of Vzz holds 0.70 electrons, and the two across it 0.81 each on average. These counts move charge from anions to cations, so they compare only between sites with like neighbours, and to about 0.03 electron. In our tests an imbalance of under 0.2 electron followed the gradient poorly.", "At Zn, a coarser mesh of k-points may change the gradient by up to a quarter, or by 0.04 × 10²¹ V/m² where it is small."]}, "run_times": {"this_property": ["r²SCAN single point with electric field gradients, 2 runs (19 atoms): 20 s (256 k-points) and 57 s (9×9×9 k-mesh) on 16 vCPUs (Intel Xeon).", "r²SCAN single point (19 atoms, 256 k-points): 33 s on 16 vCPUs (Intel Xeon).", "Together these used 29 vCPU-minutes."]}}